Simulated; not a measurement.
{"formula": "SrIn(BO3)2", "space_group": "R-3", "property": "relaxed structure and formation energy", "method": {"name": "r²SCAN", "program": "dft", "known_error": "On oxides and halides in our tests, it missed measured formation enthalpies by 0.07 eV per atom and volumes by 1% on average. Its competing phases and elements may have used any of our builds. Put on one zero, their energies agreed within 0.13 meV per atom in nine of ten, but about one magnetic run in fifty ended in another state."}, "notes": ["A learned potential took the relaxation's first steps, and DFT finished it. No distortion of lower symmetry was looked for, except any that an order of spins or orbitals brings, so the crystal may be unstable against one.", "The hull is built from a list of measured and predicted phases of these elements, in the same method. Most of those were relaxed by a learned potential and then loosely by DFT, which in a few left the potential's cell as it was.", "The states at the Fermi level are averaged over about 0.1 eV.", "Our list of phases has no other structure of this formula, so none was compared.", "r²SCAN can give a metal moments that are too large, or that the real one lacks, and can choose the wrong order."], "caution": "Some of these results are doubtful; see the notes after them.", "values": {"formation_energy_eV_per_atom": -2.409, "energy_above_hull_meV_per_atom": 105, "cohesive_energy_eV_per_atom": 5.77, "band_gap_eV": 0.0, "states_at_fermi_level_per_eV_per_atom": 0.3, "unenhanced_sommerfeld_coefficient_mJ_per_K2_per_mol_of_atoms": 0.71, "density_g_per_cm3": 4.24, "volume_Å3_per_atom": 12.52, "magnetic_order": "ferromagnetic", "kind_of_order_is_decided_in_this_method": false, "net_moment_μB_per_formula_unit": 1.0, "dimensions_of_bonding": 3, "is_polar": false, "nearest_neighbours_Å": {"B–O": 1.37, "In–O": 2.16, "Sr–O": 2.53}, "neighbours": {"Sr": "6 O at 2.53 Å [SrO₆ octahedron, angles 84 to 96°]", "In": "6 O at 2.16 Å [InO₆ octahedron]", "B": "3 O at 1.37 Å", "O": "1 B at 1.37 Å, 1 In at 2.16 Å (B–O–In 125°) and 1 Sr at 2.53 Å"}, "lowest_mixture_of_other_formulas": [{"formula": "Sr3In(BO3)3", "space_group": "R-3", "share_of_atoms": 0.48, "formation_energy_eV_per_atom": -2.862, "structure_is_by_analogy": true}, {"formula": "InBO3", "space_group": "R-3c", "share_of_atoms": 0.35, "formation_energy_eV_per_atom": -2.287, "structure_is_from": "the Materials Project"}, {"formula": "SrB4O7", "space_group": "Pmn2_1", "share_of_atoms": 0.12, "formation_energy_eV_per_atom": -2.823, "structure_is_from": "the Materials Project"}, {"formula": "O2", "space_group": "C2/m", "share_of_atoms": 0.05, "formation_energy_eV_per_atom": -0.028, "structure_is_from": "the Materials Project"}], "energy_above_that_mixture_meV_per_atom": 105}, "structure": {"cell": {"a": 5.009, "c": 17.289}, "sites": [["Sr", "3a", 0, 0, 0], ["In", "3b", 0, 0, 0.5], ["B", "6c", 0, 0, 0.2384], ["O", "18f", 0.0334, 0.288, 0.2409]], "relaxed_in": "r²SCAN", "before_relaxation": {"source": "a calculated one from the Alexandria database", "space_group": "R-3", "cell": {"a": 5.061, "c": 17.533}, "sites": [["Sr", "3a", 0, 0, 0], ["In", "3b", 0, 0, 0.5], ["B", "6c", 0, 0, 0.2385], ["O", "18f", 0.0328, 0.287, 0.2411]]}}, "notes_on_the_results": {"notes": ["Through its 6 O, Sr shares corners with 6 In and 6 B. Through its 6 O, In shares corners with 6 Sr and 6 B. Through its 3 O, B shares corners with 3 Sr and 3 In.", "The formation energy is relative to fcc Sr (ferromagnetic in r²SCAN, unlike the real metal; the moments lower that metal by about 8 meV per Sr atom), tetragonal In, α-rhombohedral B and O₂ molecules.", "The magnetic order is undecided, since a rougher run with opposed spins, which are slight within the atomic spheres, ended near or below parallel spins and wasn't followed up.", "The crystal's carriers and moments are those of holes in its anions' p bands. A functional without exact exchange spreads such holes too far, and so can a hybrid on the same symmetric structure. A real crystal would probably trap them, on single anions or in bonds between two, and not be a magnetic metal."]}, "run_times": {"relaxation_and_ground_state": ["The learned potential PET-MAD, first guess at the structure, which DFT may not use (10 atoms): 12 s on 4 vCPUs (AMD EPYC).", "r²SCAN single point, 6 runs (10 atoms): from 9 s (196 k-points, spin-polarised, light settings) to 15 s (700 k-points) on 4 vCPUs (AMD EPYC), summing to 69 s.", "r²SCAN single point, 5 runs (spin-polarised): from 5 s (20 atoms, 98 k-points, light settings) to 12 s (10 atoms, 196 k-points, light settings) on 16 vCPUs, summing to 41 s.", "r²SCAN relaxation (10 atoms, 320 k-points, spin-polarised, 6 steps): 15 s on 16 vCPUs (AMD EPYC).", "r²SCAN single point with band energies, 3 runs (10 atoms, 700 k-points, spin-polarised): from 9 s (bands at 31 k-points) to 15 s (bands at 350 k-points) on 16 vCPUs (AMD EPYC), summing to 34 s.", "Together these used 29 vCPU-minutes."]}}